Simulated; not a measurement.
{"formula": "SrAgF4", "space_group": "C2/m", "property": "electric field gradients and quadrupole couplings", "method": {"name": "r²SCAN", "program": "dft", "known_error": "In our tests on 74 crystals, none a known magnet or with a U, 83 quadrupole couplings lay typically 10% from the measured ones, but small ones can be far off, and in four salts with nearly degenerate d orbitals Fe's Mössbauer splittings were mostly 1.6 to 3 times too large."}, "notes": ["The gradients are for atoms at rest. Vzz is the tensor's principal value of largest size. A coupling is the size of eQVzz/h, for the isotope's tabulated quadrupole moment Q (Stone, IAEA, INDC(NDS)-0833, 2021).", "The gradients are those of the magnetic state, whose order, uneven filling of the orbitals or slight distortion can give a site a gradient or an asymmetry that the structure's symmetry forbids. Where it makes a site's atoms differ, the largest is given. An NQR line leaves out the hyperfine field of that order, which would split it.", "The remaining notes are on the crystal's structure and ground state.", "r²SCAN can choose the wrong magnetic order, or give one to a crystal that really has none."], "caution": "The crystal's structure or ground state is in some doubt; see the notes after the results.", "structure": {"cell": {"a": 5.868, "b": 5.796, "c": 5.549, "beta": 99.98}, "sites": [["Ag", "2a", 0, 0, 0], ["Sr", "2d", 0, 0.5, 0.5], ["F", "8j", 0.1891, 0.2379, 0.2428]], "relaxed_in": "r²SCAN", "starting_structure": "a calculated one from the Alexandria database"}, "values": {"sites": {"Ag": {"Vzz_1e21_V_per_m2": -10.8, "asymmetry": 0.46}, "Sr": {"Vzz_1e21_V_per_m2": 0.77, "asymmetry": 0.09, "Vzz_axis": "at 76° to its shortest bond (to F)", "isotope": "87Sr", "quadrupole_coupling_size_MHz": 5.71, "highest_NQR_line_MHz": 0.951}, "F": {"Vzz_1e21_V_per_m2": 9.62, "asymmetry": 0.07}}}, "ground_state": {"method": "r²SCAN", "program": "dft", "energy_above_hull_meV_per_atom": 26, "magnetic_order": "antiferromagnetic"}, "notes_on_the_results": {"notes": ["The remaining notes are on the crystal's structure and ground state.", "The crystal lies 26 meV per atom above another structure of this formula, one built by analogy with a form of SrCuF₄, in space group I4/mcm.", "Without a U, the gap in r²SCAN of a compound with moments on an open d shell can be several times too narrow."]}, "run_times": {"this_property": ["r²SCAN single point with electric field gradients (12 atoms, 240 k-points, spin-polarised): 16 s on 16 vCPUs (AMD EPYC)."]}}